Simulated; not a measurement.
{"material": "amorphous Si₅₆Zr₂₃B₂₁ oxide", "nominal_atomic_percent": {"B": 7.25, "O": 65.46, "Si": 19.34, "Zr": 7.94}, "how_its_cells_were_made": "The learned potential PET-MAD-S 1.6 cooled 6 melts of about 100 atoms (starting temperature 4000 to 4500 K) at 110 to 120 K/ps, with its pressure corrected to DFT's, to 45% of their starting temperature, and then to 300 K in a few ps. VASP, in r²SCAN+rVV10 without spin, then relaxed each glass's atoms and volume at 0 K. Springs kept the hot anions from pairing. So fast a quench leaves more disorder than a real glass has, and the composition may really crystallise or unmix.", "cell": "Number 4 of 6. One cell's values scatter about the glass's.", "atoms_in_the_cell": {"B": 8, "O": 68, "Si": 20, "Zr": 8}, "structure": {"method": "A learned potential's quench, last relaxed in r²SCAN+rVV10 by our DFT code.", "cubic_cell_side_angstrom": 11.354, "positions_angstrom": {"B": [[10.93, 10.04, 1.67], [2.46, 0.13, 6.32], [1.15, 9.91, 4.98], [1.42, 2.2, 7.22], [9.96, 1.0, 2.36], [9.27, 4.99, 3.12], [3.12, 8.78, 9.19], [5.85, 9.94, 10.08]], "O": [[4.52, 7.25, 2.3], [0.43, 7.91, 7.28], [9.03, 6.13, 2.49], [1.86, 2.65, 8.4], [2.97, 0.82, 11.26], [3.97, 6.41, 7.21], [8.3, 4.13, 3.56], [0.76, 6.53, 3.1], [9.96, 1.72, 1.21], [11.31, 10.19, 0.37], [6.58, 6.79, 3.91], [7.95, 3.38, 8.38], [3.7, 0.52, 6.1], [1.44, 0.87, 6.85], [5.63, 4.41, 7.56], [9.79, 3.18, 10.34], [9.4, 1.42, 6.11], [6.9, 2.4, 1.79], [3.16, 2.92, 1.42], [1.74, 4.27, 4.11], [3.74, 7.72, 9.75], [10.16, 10.96, 2.36], [7.89, 1.49, 10.93], [5.39, 4.8, 2.14], [10.35, 0.68, 10.1], [10.86, 9.56, 9.17], [9.45, 7.57, 8.02], [4.92, 10.61, 10.82], [4.69, 0.93, 1.98], [5.54, 2.54, 3.98], [10.51, 4.5, 3.59], [11.33, 8.89, 2.29], [5.95, 9.14, 3.48], [1.2, 8.56, 4.61], [10.03, 9.89, 6.66], [3.8, 0.45, 8.75], [3.05, 5.49, 0.99], [5.24, 2.31, 11.15], [5.02, 5.21, 5.1], [3.11, 8.89, 7.82], [6.18, 1.8, 7.37], [7.35, 3.99, 10.87], [0.28, 10.79, 4.52], [0.86, 5.07, 8.72], [9.18, 5.43, 9.24], [10.02, 4.7, 6.34], [6.04, 10.15, 8.76], [2.12, 10.16, 5.89], [3.5, 4.71, 9.24], [5.35, 6.13, 11.27], [0.86, 3.09, 6.27], [2.59, 9.8, 9.96], [8.87, 10.11, 10.84], [1.35, 5.85, 6.13], [6.15, 10.5, 5.8], [9.76, 1.51, 3.61], [7.44, 3.58, 5.81], [6.53, 8.97, 10.79], [6.79, 0.3, 3.43], [3.22, 3.98, 6.38], [8.25, 9.81, 4.37], [4.05, 7.85, 4.86], [8.69, 7.54, 10.57], [10.04, 7.79, 4.32], [1.69, 3.68, 10.76], [6.86, 6.69, 8.75], [8.17, 8.65, 1.55], [0.86, 4.28, 1.68]], "Si": [[2.23, 4.11, 0.84], [2.04, 4.05, 9.24], [4.0, 1.73, 0.74], [5.18, 7.7, 3.71], [0.66, 4.94, 3.11], [4.59, 5.94, 1.32], [8.02, 8.82, 11.31], [6.79, 3.26, 7.27], [9.52, 1.72, 11.0], [3.52, 11.12, 10.15], [8.39, 6.88, 9.14], [5.94, 1.52, 2.82], [10.54, 8.86, 7.75], [6.68, 10.32, 4.34], [4.46, 5.0, 6.57], [10.38, 10.45, 10.42], [8.54, 4.0, 9.73], [0.08, 7.92, 3.56], [6.8, 2.57, 0.17], [1.8, 4.32, 5.72]], "Zr": [[9.76, 11.13, 5.08], [4.9, 6.19, 9.36], [2.64, 7.79, 6.3], [11.01, 5.91, 7.48], [6.24, 4.37, 3.84], [8.25, 7.86, 3.3], [9.38, 3.16, 5.21], [5.24, 0.1, 7.38]]}}, "density": {"method": "The volume that VASP's r²SCAN+rVV10 gave after the learned potential's quench.", "known_error": "It was 4% from the measured density (root mean square) in 45 oxide glasses and dense films.", "g_per_cm3": 2.8}, "thermal_conductivity": {"method": "Calculated by the harmonic theory of Allen and Feldman, in r²SCAN+rVV10 without spin, by our plane-wave PAW DFT code. That relaxed the cell's atoms again at its volume, to 0.003 eV/Å, and found its force constants by perturbation theory, at 500 eV and Γ. They were interpolated to 4×4×4 wavevectors, with the long-ranged forces of the Born charges. A mode's diffusivity sums its couplings to the others by the heat flux, and we gave that sum's delta function a Gaussian's standard deviation of 1.4 meV, which is four spacings of the lower half of the modes. The modes have Bose–Einstein statistics, and the structure is frozen at every temperature. Anharmonicity, the long free paths of sound waves, any electrons' heat and a film's interfaces are left out.", "known_error": "It usually reads low, and it failed its check on films. For about 55 bulk oxide glasses at room temperature, it gave a median 0.8 of the measured value, and 0.65 to 1.1 for eight in ten. About a quarter of those were measured as diffusivities, which we multiplied by our own heat capacities. For 19 oxide and nitride films the median was 0.8 too, but that range was 0.5 to 1.6, and it predicted the changes between one laboratory's films no better than assuming none. In–Zn and In–Ga–Zn oxides read 0.45 to 0.75, and no oxide of Hf or Zr could be checked. Other temperatures are nearly unchecked, and the cold values can be much lower still, as Si₃N₄'s was at 100 K.", "at_300_k_w_per_m_k": 0.686, "along_x_y_and_z_at_300_k_w_per_m_k": [0.492, 0.817, 0.749], "by_temperature_w_per_m_k": {"100 K": 0.373, "150 K": 0.495, "200 K": 0.579, "250 K": 0.639, "300 K": 0.686, "400 K": 0.752, "500 K": 0.795, "600 K": 0.823}}, "dielectric_response": {"method": "Perturbation theory in r²SCAN+rVV10 by our DFT code, on a shifted 2×2×2 mesh, with the ions' part from the harmonic modes at Γ. One soft mode can dominate that part in a cell.", "known_error": "These weren't themselves checked against measurements. In 356 oxide cells both constants were a median 2% above those of a method in VASP, whose static constant erred by about 25% against measured oxides. That one was 1.6 to 1.8 times too high for five of nine films with much La or Zr, and only 0.4 to 0.6 of the four highest measured constants, those of Nb₂O₅, SrTa₂O₆, LaLuO₃ and a bismuth borate.", "electronic_dielectric_constant": 2.59, "static_dielectric_constant": 6.12, "mean_born_charges_e": {"B": 2.32, "O": -1.79, "Si": 3.34, "Zr": 4.54}}, "run_times": ["r²SCAN+rVV10 relaxation, perturbation theory with a field and Allen–Feldman sums in our DFT code (104 atoms): 496 s on 16 vCPUs (AMD EPYC)."]}